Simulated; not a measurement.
{"formula": "Zr2GeSiSe2", "space_group": "P-4m2", "property": "electric field gradients and quadrupole couplings", "method": {"name": "r²SCAN", "program": "dft", "known_error": "In our tests on 74 crystals, 83 quadrupole couplings of various elements lay typically 10% from the measured ones, and within 25% four times in five, though small ones can be far off."}, "notes": ["The gradients are for atoms at rest. Vzz is the tensor's principal value of largest size. A coupling is the size of eQVzz/h, for the isotope's tabulated quadrupole moment Q (Stone, IAEA, INDC(NDS)-0833, 2021)."], "caution": "Some of these results are doubtful; see the notes after them.", "structure": {"cell": {"a": 3.667, "c": 8.456}, "sites": [["Zr", "2g", 0, 0.5, 0.2565], ["Ge", "1a", 0, 0, 0], ["Si", "1b", 0.5, 0.5, 0], ["Se", "2g", 0, 0.5, 0.6249]], "relaxed_in": "r²SCAN", "starting_structure": "a calculated one from the Open Quantum Materials Database"}, "values": {"sites": {"Zr": {"Vzz_1e21_V_per_m2": -0.45, "asymmetry": 0.87, "isotope": "91Zr", "quadrupole_coupling_size_MHz": 1.93, "highest_NQR_line_MHz": 0.521}, "Ge": {"Vzz_1e21_V_per_m2": -13.1, "asymmetry": 0.0, "Vzz_axis": "along c", "isotope": "73Ge", "quadrupole_coupling_size_MHz": 62.1, "highest_NQR_line_MHz": 10.4}, "Si": {"Vzz_1e21_V_per_m2": -5.81, "asymmetry": 0.0}, "Se": {"Vzz_1e21_V_per_m2": -3.04, "asymmetry": 0.14}}}, "ground_state": {"method": "r²SCAN", "program": "dft", "energy_above_hull_meV_per_atom": 5, "magnetic_order": "none"}, "notes_on_the_results": {"notes": ["By Löwdin's projections, Ge's p orbital along the axis of Vzz holds 1.17 electrons, and the two across it 0.88 each on average. These counts move charge from anions to cations, so they compare only between sites with like neighbours, and to about 0.03 electron. In our tests such counts followed large changes of a gradient, but not always those of about 10%.", "At Zr, Si and Se, a coarser mesh of k-points may change the gradient by up to a quarter, or by 0.04 × 10²¹ V/m² where it is small.", "Where the asymmetry is near 1, Vzz's sign and axis say little."]}, "run_times": {"this_property": ["r²SCAN single point with electric field gradients (6 atoms, 3,388 k-points): 16 s on 16 vCPUs (AMD EPYC).", "r²SCAN single point with electric field gradients (6 atoms, 1,620 k-points): 21 s on 4 vCPUs (AMD EPYC).", "r²SCAN single point (6 atoms, 768 k-points): 23 s on 4 vCPUs (AMD EPYC).", "Together these used 7.2 vCPU-minutes."]}}